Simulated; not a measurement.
{"formula": "Sr3LaCu2O8", "space_group": "Amm2", "property": "optical response and colour of a metal", "method": {"name": "r²SCAN", "program": "dft", "known_error": "In our tests on 21 metals, its reflectance near 633 nm missed the measured one by 4 percentage points in the median, but by 19 to 28 in copper, TiN and AuAl₂, and in an earlier test by 38 in VN."}, "notes": ["The spectrum is that of independent particles, without local fields or spin–orbit coupling. The free electrons' damping isn't calculated, but taken as 0.1 eV. The transitions between bands are smeared by 0.1 eV, and their lifetimes, which would smooth peaks and dips, are left out.", "A reflectance is a flat surface's at normal incidence, and the colour is that of its mirror reflection in daylight. They and ε are means over polarisations. The film is free-standing and has that mean ε, and the sunlight is AM1.5G. The sphere is far smaller than the wavelength, and a value for a range is a mean over photon energy.", "The lowest plasmon is taken as the first energy at which ε₁ rises through zero with an ε₂ under 2, or under 5 if that zero is sharp. The strongest peak of energy loss can lie far higher."], "caution": "The crystal's structure or ground state is in some doubt; see the notes after the results.", "structure": {"cell": {"a": 5.446, "b": 5.45, "c": 12.276}, "sites": [["Sr", "2a", 0, 0, 0], ["Sr", "2a", 0, 0, 0.2795], ["Sr", "2b", 0.5, 0, 0.4963], ["La", "2b", 0.5, 0, 0.7763], ["Cu", "2a", 0, 0, 0.637], ["Cu", "2b", 0.5, 0, 0.1363], ["O", "2a", 0, 0, 0.4804], ["O", "2a", 0, 0, 0.7971], ["O", "2b", 0.5, 0, 0.296], ["O", "2b", 0.5, 0, 0.9719], ["O", "8f", 0.2543, 0.2465, 0.6405]], "relaxed_in": "r²SCAN", "starting_structure": "a guess, made by putting other elements into another crystal's structure, and relaxing or resizing it with learned potentials"}, "values": {"unscreened_plasma_energy_of_free_electrons_eV": 3.42, "least_unscreened_plasma_energy_over_polarisations_eV": 0.86, "polarisation_of_plasmon_and_onset": "along b", "lowest_plasmon_eV": 3.05, "interband_onset_eV": null, "width_of_clear_window_above_plasmon_eV": 0.0, "reflectance_percent": {"450 nm": 24, "550 nm": 29, "633 nm": 33, "650 nm": 35}, "permittivity_at_633_nm": {"ε1": 1.8, "ε2": 4.0}, "interband_ε2": {"0.5 eV": 9.1, "0.75 eV": 4.1, "1 eV": 3.3, "1.25 eV": 3.2, "1.5 eV": 3.3, "2 eV": 4.0, "3 eV": 1.5, "5 eV": 0.3}, "colour_CIELAB": {"L*": 61, "a*": 3, "b*": 8, "C*": 9}, "sunlight_absorbed_by_an_opaque_piece_percent": 56, "daylight_through_a_10_nm_film_percent": 64, "width_of_hyperbolic_range_eV": 1.36, "absorption_of_a_small_sphere_in_water_um2_per_um3": {"400 to 700 nm": 32, "700 to 1350 nm": 21}, "mean_interband_ε2_from_800_to_2500_nm": 4.1}, "ground_state": {"method": "r²SCAN", "program": "dft", "energy_above_hull_meV_per_atom": 11, "magnetic_order": "none"}, "notes_on_the_results": {"notes": ["The free electrons' plasma energy is 3.42 eV (4.0 along a, 4.2 along b and 0.9 along c). The plasmon is given for light polarised along b, where the crystal conducts best. That polarisation's ε₁ first rises through zero at 2.35 eV, but with an ε₂ of 2.5 that is too damped to count as a plasmon. With such a loss a zero counts only if its width is under a fifth of its energy, and this one's width is 1.28 eV. The lowest zero that is sharp, or has little loss, is the plasmon at 3.05 eV. By axis, the lowest plasmons are: 3.07 eV (a zero at 2.37 eV is too damped) along a, 3.05 eV (a zero at 2.35 eV is too damped) along b and 3.86 eV (a zero at 0.26 eV is too damped) along c.", "Up to 8 eV, the mean ε₂ of the transitions between bands has local peaks of 4.7 at 2.3 eV, 6.1 at 3.5 eV and 1.7 at 4.3 eV. For light polarised along b, the ε₂ of the transitions between bands is already over 1 at 0.3 eV, the lowest energy that is looked at, so no onset is given. But it falls under 1 higher up. Counting only energies below 5 eV, it stays there longest from 3.17 eV, and that stretch ends at 5.57 eV. It is over 1 at the plasmon, so no clear window, in which it would stay under 1, opens there.", "At 633 nm, by axis, ε is −1.1 + 2.9i along a, −1.2 + 2.9i along b and 7.6 + 6.2i along c. Depending on the polarisation, it reflects 35% along a, 36% along b and 29% along c, a contrast of 6 points by the unrounded values.", "Between 0.5 and 5 eV, a small sphere of it in water absorbs with its most prominent peak at 1.64 eV, where its cross-section for each volume is 43 μm² per μm³ and ε is −3.1 + 2.7i for the polarisation that absorbs most. The sphere's plasmon needs ε₁ near −3.5 and a small ε₂.", "From 0.32 eV to 1.68 eV the crystal is hyperbolic: ε₁ is negative for one polarisation and positive for another, and in both larger in size than ε₂. The loss matters least at 0.84 eV, where ε is −23 + 7.3i along a, −23 + 6.7i along b and 10 + 2.2i along c. Its lower end is set by the positive ε₁, and just beyond it ε is 2.5 + 2.8i along c. Its upper end is set by the negative ε₁, and just beyond it ε is −2.6 + 2.7i along a.", "Correlation, which makes the electrons of a narrow d band heavier, is left out, so the real plasma energies are probably lower. r²SCAN misplaces the f levels of La, so the transitions from or to them are unreliable.", "The remaining notes are on the crystal's structure and ground state.", "By the formula's charges, there are holes on its Cu or its anions, which r²SCAN may spread too far. So the real crystal may have moments or a gap, as most other salts with such holes do in our calculations."]}, "run_times": {"this_property": ["r²SCAN single point with independent-particle optics (14 atoms, 320 k-points, 160-point k-mesh for the optics, 149 bands, k·p interpolation between the k-points): 1.7 min on 4 vCPUs (AMD EPYC)."]}}